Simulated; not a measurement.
{"formula": "BaSi2P2", "space_group": "P4_2mc", "property": "point defect", "of": {"defect": "Ge on P's site"}, "method": {"name": "HSE06 supercell at one k-point, with the atoms held where r²SCAN left them after a search in PBEsol, and corrected for its size", "program": "VASP 6.6.1, with our DFT code for the band gap and the permittivities, and pydefect 0.10.1 for the correction"}, "notes": ["Charges from +1 to −1 were calculated, in a supercell of 60 atoms whose images lie 10.6 Å apart. There, at one mean-value k-point, away from Γ, VASP relaxed nine defect structures with PBEsol, and then, with r²SCAN, the best at each charge that the defect held. A relaxation stops, often at its first step in the second functional, once it is predicted to gain under 4 meV more in the first or 8 meV in the second, and that gain is counted. One that runs out of steps may have up to 50 meV left. The size correction (after Kumagai and Oba) uses a static permittivity of 14.7 to 16.7 by axis.", "Only the nearest neighbours are listed, so longer bonds may be left out."], "structure": {"cell": {"a": 7.509, "c": 8.347}, "sites": [["Ba", "2a", 0, 0, 0], ["Ba", "2c", 0, 0.5, 0.0302], ["Si", "4e", 0.1671, 0.5, 0.6136], ["Si", "4e", 0.3347, 0.5, 0.3704], ["P", "8f", 0.2382, 0.257, 0.7578]], "relaxed_in": "r²SCAN", "starting_structure": "a guess, made by putting other elements into another crystal's structure, and relaxing or resizing it with learned potentials"}, "values": {"host_band_gap_eV": 1.34, "stable_charges": [0, -1], "transition_levels": [{"charges": "0/-1", "above_valence_band_eV": 0.59, "below_conduction_band_eV": 0.75}]}, "ground_state": {"method": "r²SCAN", "program": "our DFT code", "energy_above_hull_meV_per_atom": 0, "magnetic_order": "none"}, "notes_on_the_results": {"notes": ["VASP then ran HSE06 on four of the defect's structures and on the perfect cell, with the atoms held. Those are the states that were stable in r²SCAN or might become so, and the hybrid hasn't tested any other charge. The valence-band top is the perfect cell's highest level, moved by r²SCAN's step from its k-point to the true top, and the gap of 1.3 eV is HSE06's by our DFT code.", "As the Fermi level rises through the gap, the defect's charge goes from 0 to −1. (0/−1) lies 0.59 eV above the valence-band top and 0.75 eV below the conduction-band bottom. No positive state was found to be stable in the gap (though the crossing (+1/0) lies only 0.20 eV inside the valence band).", "Counting from the valence-band top, the study from r²SCAN's energies, in the same gap, has (0/−1) at 0.61 eV.", "At a charge of −1, it has 2 Si at 2.36 Å, where P had 2 Si at 2.25 Å. At a charge of 0, with one unpaired electron and 58% of the atoms' spin on one Ge, it has 2 Si at 2.39 Å, where P had 2 Si at 2.25 Å.", "The remaining notes are on the crystal's structure and ground state.", "At its size, the gap in r²SCAN is typically 20 to 40% too narrow, by our tests, and can be under half the real one."], "on_the_method": {"known_error": "Only two deep acceptors' levels were checked, which were 0.06 and 0.13 eV deeper than measured."}}, "run_times": {"this_property": ["Our DFT code, r²SCAN single point (20 atoms, 3×3×3 k-mesh): 17 s on 4 vCPUs (Intel Xeon).", "Our DFT code, HSE06 single point with band energies (20 atoms, 32 k-points, bands at 2 k-points): 4.5 min on 16 vCPUs (Intel Xeon).", "Our DFT code, r²SCAN single point with band energies (20 atoms, 54 k-points, bands at 4 k-points): 25 s on 4 vCPUs (Intel Xeon).", "Our DFT code, r²SCAN DFPT Γ-point phonons, permittivity and Born charges with their ground state (20 atoms, 48 k-points, further k-points of its own for the field's response): 1.7 min on 16 vCPUs (AMD EPYC).", "pydefect, finite-size charge corrections, 41 runs: 1 to 4 s each on 4 vCPUs, summing to 1.7 min.", "Its runs, timed or not, include those on the perfect crystal, and the semilocal search for the defect's structures."]}}